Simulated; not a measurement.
{"formula": "Co2NiGa2", "space_group": "Cmcm", "property": "plasma frequency and Fermi velocity", "method": {"name": "r²SCAN", "program": "The DFT code and BoltzTraP2 26.3.1", "known_error": "In our tests on 28 metals, its plasma frequencies missed the measured ones by 13% in the median and were mostly too high, most of all in the magnets Fe and FeSn, at 1.7 and 2.6 times the measured."}, "notes": ["BoltzTraP2 interpolated the bands from 2070 irreducible k-points. The sums over the Fermi surface are at 300 K, without spin–orbit coupling. The plasma frequency is Drude's, unscreened. All electrons are taken to have one mean free path λ, which isn't calculated. Correlations that make electrons heavier are left out.", "These are the figures of the magnetic order that is given, and can change much with that order.", "The remaining notes are on the crystal's structure and ground state.", "r²SCAN puts the magnetic metals Cr, Fe and Co too low in energy beside many of their compounds, so one that has been made can seem unstable, most of all where that element is among its competing phases.", "r²SCAN can give a metal moments that are too large, or that the real one lacks, and can choose the wrong order."], "structure": {"cell": {"a": 2.938, "b": 20.085, "c": 3.956}, "sites": [["Co", "4c", 0, 0.0518, 0.25], ["Co", "4c", 0, 0.2497, 0.25], ["Ni", "4c", 0, 0.8511, 0.25], ["Ga", "4c", 0, 0.4513, 0.25], ["Ga", "4c", 0, 0.6516, 0.25]], "relaxed_in": "r²SCAN", "starting_structure": "a calculated one from the Alexandria database"}, "values": {"plasma_frequency_eV": 5.28, "rms_fermi_velocity_1e5_m_per_s": 5.09, "resistivity_times_mean_free_path_1e-16_ohm_m2": 10.4, "lowest_plasma_frequency_eV": 4.79, "highest_plasma_frequency_eV": 5.67, "resistivity_times_mean_free_path_along_best_axis_1e-16_ohm_m2": 8.63, "resistivity_times_mean_free_path_along_worst_axis_1e-16_ohm_m2": 14.3, "spin_polarisation_of_current_percent": 65}, "ground_state": {"method": "r²SCAN", "program": "dft", "energy_above_hull_meV_per_atom": 54, "magnetic_order": "ferromagnetic"}, "notes_on_the_results": {"notes": ["The plasma frequency is 5.67 eV along a, 5.33 along c and 4.79 along b, with a root mean square of 5.28.", "The resistivity times λ is 8.63 × 10⁻¹⁶ Ω m² along a, 9.68 along c and 14.3 along b, with a harmonic mean of 10.4.", "The mean plasma frequency is 4.79 eV for the majority spin and 2.20 eV for the minority spin, which add in squares. In these sums the two spins have 0.20 and 0.28 states per eV and atom, with root-mean-square velocities of 7.11 and 2.79 × 10⁵ m/s. With one relaxation time, the current's spin polarisation is 65%, in favour of the majority spin."]}, "run_times": {"this_property": ["r²SCAN single point with band energies, 11 runs (10 atoms, 800 k-points, spin-polarised): from 17 s (bands at 445 k-points) to 66 s (bands at 362 k-points) on 16 vCPUs, summing to 5.7 min.", "BoltzTraP2, band interpolation and Boltzmann transport, 4 runs (10 atoms, 15 bands): from 13 s (135 irreducible k-points) to 34 s (2,070 irreducible k-points) on 4 vCPUs (AMD EPYC), summing to 82 s.", "Together these used 96 vCPU-minutes."]}}